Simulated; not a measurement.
{"material": "amorphous Si₃₉Se₅₀Te₁₁", "family": "selector and phase-change alloys", "design": {"base": "Se", "second": "Si", "second_percent": 39, "third": "Te", "third_percent": 11, "fourth": null, "fourth_percent": 0}, "nominal_atomic_percent": {"Se": 50.0, "Si": 39.0, "Te": 11.0}, "method": "A learned potential (a NEP) cooled 6 melts of about 100 atoms (starting temperature 1200 K) at 0.7 K/ps, under 0.3 GPa, and another, PET-MAD, annealed them. r²SCAN+rVV10 then relaxed each glass's atoms and volume at 0 K. The melts were cooled under a load, which was chosen to bring six trial glasses near their measured densities. So fast a quench leaves more disorder than a real glass has, and the composition may really crystallise or unmix. VASP then calculated the cells in r²SCAN+rVV10 at one k-point, without spin. A cell counts as relaxed if no force is over 0.15 eV/Å. A learned potential proposes how the ions follow a strain or a field, and directions in which it slides are pinned. That can leave one cell's modulus a fifth too high. The moduli are Voigt's averages, an upper bound. Neighbours are counted within 0.4 Å of the sum of their covalent radii but not across four-membered rings, and their means are over the atoms. The mean bond length averages each kind of bond's median. The formation energy is from the elements' crystals and molecules, whose runs had their own cutoff and k-meshes, with no correction. The electrons' responses are plain r²SCAN's. The spectrum is of independent electrons on a finer mesh, with the empty bands raised by HSE06's shift. Tauc's line is fitted where α is 100,000 to 400,000 per cm. The index is at 1550 nm, from that spectrum alone. The index leaves out the defects' absorption, below the Tauc gap or under 0.25 eV in r²SCAN. A nearly gapless cell's index can be a fifth from the others'.", "check_against_measurements": {"summary": "Against measurements on chalcogenide films and glasses, this method's mean error, and its root-mean-square error in a change, were: density 3% low and 4% (32 cases, and 1 with no value); Young's modulus 14% low and 20% (32 cases); index 7% high and 11% (18 cases); dielectric constant κ 4% high and 24% (8 cases, and 2 with no value); Tauc gap 22% low and 29% (27 cases). Over amorphous materials of all sorts, they were 1% high and 2% for 50 bond lengths, and 1% high and 13% for 53 coordination numbers. Between like materials the Tauc gap did no better than predicting no change. There were too few cases to judge dielectric constant κ. No formation energy or thermal conductivity was compared.", "properties": {"density": {"bar": "met", "least_change_taken_as_resolved": "10%"}, "Young's modulus": {"bar": "missed, with an error in a change of 20%, against a bar of 13% and 44% for predicting no change", "least_change_taken_as_resolved": "22%"}, "refractive index": {"bar": "missed, with an error in a change of 11%, against a bar of 3.5% and 22% for predicting no change", "least_change_taken_as_resolved": "13%"}, "mean bond length": {"bar": "missed, with an error in a change of 2.7% among films, against a bar of 2% and 22% for predicting no change", "least_change_taken_as_resolved": "4%"}, "mean coordination number": {"bar": "missed, with an error in a change of 13% (15% among films), against a bar of 10% and 69% for predicting no change", "least_change_taken_as_resolved": "17%"}}, "failed": {"Tauc gap, between like materials": "an error in a change of 29%, against a bar of 9% and 24% for predicting no change"}}, "remarks": ["Tauc's line is fitted to the cells' mean r²SCAN spectrum of independent electrons, raised by that much, where α is 100,000 to 400,000 cm⁻¹."], "density_g_per_cm3": {"mean": 3.429, "standard_error": 0.038, "cells": 6}, "youngs_modulus_gpa": {"mean": 18.817, "standard_error": 1.504, "cells": 6}, "refractive_index": {"mean": 2.364, "standard_error": 0.019, "cells": 4}, "static_dielectric_constant": {"mean": 7.253, "standard_error": 0.199, "cells": 4}, "tauc_gap_ev": {"mean": 1.949, "standard_error": 0.054, "cells": 4}, "mean_coordination": {"mean": 2.78, "standard_error": 0.0, "cells": 6}, "mean_bond_length_angstrom": {"mean": 2.339, "standard_error": 0.001, "cells": 6}, "formation_energy_ev_per_atom": {"mean": -0.278, "standard_error": 0.006, "cells": 6}, "reuss_lower_bound_on_youngs_modulus_gpa": 14.457, "neighbours": {"Se": {"Si": {"number": 2.013, "median_distance_angstrom": 2.295}}, "Si": {"Se": {"number": 2.581, "median_distance_angstrom": 2.295}, "Si": {"number": 0.88, "median_distance_angstrom": 2.366}, "Te": {"number": 0.53, "median_distance_angstrom": 2.525}}, "Te": {"Se": {"number": 0.03, "median_distance_angstrom": 2.59}, "Si": {"number": 1.879, "median_distance_angstrom": 2.525}, "Te": {"number": 0.03, "median_distance_angstrom": 2.783}}}, "spectrum": {"note": "Near and below the gap it includes the defect states that so fast a quench leaves.", "photon_energy_ev": [0.9, 1.4, 1.9, 2.4, 2.9, 3.4, 3.9, 4.4, 4.9], "epsilon_2": [0.075, 0.144, 0.675, 1.088, 1.937, 3.132, 4.38, 5.614, 6.602]}, "notes_on_the_results": {"remarks": ["HSE06's highest filled and lowest empty levels at Γ, which may be a defect's, lie 0.69, 1.20, 0.91, 0.73 eV apart in the cells. It puts the six levels on each side of the gap 0.48 eV further apart, on average, than r²SCAN does.", "The cells' own indices are 2.386, 2.377, 2.387, 2.307, and those cells' mean density is 3.451 g/cm³."]}, "run_times": ["melt and quench on a learned NEP in LAMMPS, and an anneal on PET-MAD-S 1.6, 6 runs (100 atoms): 926 to 1,283 s each on 4 vCPUs (AMD EPYC).", "r²SCAN+rVV10 relaxation in VASP, 6 runs (100 atoms): 409 to 8,945 s each on 16 vCPUs (AMD EPYC, Intel Xeon).", "r²SCAN response to a field in VASP, 4 runs (100 atoms): 1,078 to 2,800 s each on 16 vCPUs (AMD EPYC, Intel Xeon).", "r²SCAN+rVV10 force constants in VASP, 4 runs (100 atoms): 448 to 676 s each on 16 vCPUs (AMD EPYC, Intel Xeon).", "r²SCAN+rVV10 elastic constants in VASP, 6 runs (100 atoms): 820 to 2,094 s each on 16 vCPUs (AMD EPYC, Intel Xeon).", "HSE06 levels in VASP, 4 runs (100 atoms): 137 to 233 s each on 16 vCPUs (AMD EPYC, Intel Xeon).", "r²SCAN optical spectrum in VASP, 4 runs (100 atoms): 402 to 779 s each on 16 vCPUs (AMD EPYC, Intel Xeon)."]}